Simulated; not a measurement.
{"series": "Pb on Ge's site in different crystals", "what_changes": "the host, in order of its band gap", "about": "These values are gathered from the members' own records, and the series may have further members that aren't given here. A pair of members is compared in the methods that have both. The methods disagree on it if two put it in opposite orders, each by more than any stated margin, and it's otherwise too close to tell if one is within that margin. Signs are counted likewise. A percentage is null where the mean size is within the margin. Agreement between methods doesn't show that they're right.", "quantities": [{"quantity": "the donor level, at which it stops being positive, in eV below the conduction-band bottom", "methods_and_checks": ["Each member is one guest atom in a supercell at one k-point, corrected for the cell's size, and usually by a larger cell in r²SCAN, which in narrow gaps has four. With VASP its structures were searched for in PBEsol and relaxed in r²SCAN, with rVV10 where that is named. The hybrids HSE06 and DD-RSH-CAM, in our DFT code, start mainly from those and from each other's, and r²SCAN's levels are set against HSE06's band edges, so the three aren't independent. Spin–orbit coupling is left out. Where an element has several sites, members may be on different ones. A value that isn't settled is left out, and the members' own records have further doubts. On 104 measured levels r²SCAN was 14% of the gap off on average, which passed our mark. It missed on 3d metals on a site and in Ge. On 105 measured levels HSE06 was 13% of the gap off on average, which passed our mark. It missed on 3d metals on a site, on interstitials and in Ge. On 98 measured levels DD-RSH-CAM was 16% of the gap off on average, which passed our mark. It missed on 3d metals on a site, on interstitials, in Ge, on single acceptors, on interstitial hydrogen and on 3d metals. The tests of the method as it's run here weren't blind: the calculation, and our rules for which values count, were refined after results on those cases had been seen, though nothing was fitted to them. In earlier blind tests against measurement, all three passed our mark on hydrogen and missed it on single donors, and r²SCAN passed it on 3d metals and missed it on single acceptors. A level in the gap is never negative, so the tally of signs says nothing here."], "members": [{"member": "Ge (Fd-3m)", "note": "None was found in each method."}, {"member": "GeTe (R3m)", "note": "None was found in each method."}, {"member": "GeSi3 (P-4m2)", "note": "None was found in each method."}, {"member": "GeSi (F-43m)", "note": "None was found in each method."}, {"member": "GeSe (Pnma)", "note": "None was found in each method."}, {"member": "Ge4Se3S (P-1)", "note": "None was found in each method."}, {"member": "Ge4SeS3 (P-1)", "note": "None was found in each method."}, {"member": "GeSe2 (I-42d)", "note": "It is (+2/0) in DD-RSH-CAM. None is counted, though there may be one, in r²SCAN+rVV10 and HSE06.", "DD-RSH-CAM": 2.73}, {"member": "GeO2 (P4_2/mnm)", "note": "None was found in r²SCAN and HSE06. None is counted, though there may be one, in DD-RSH-CAM."}, {"member": "GeO2 (P3_121)", "note": "It rests on a trapped carrier's orbital in r²SCAN.", "r²SCAN": 4.34, "HSE06": 5.02, "DD-RSH-CAM": 5.98}]}, {"quantity": "the acceptor level, at which it turns negative, in eV above the valence-band top", "methods_and_checks": ["Each member is one guest atom in a supercell at one k-point, corrected for the cell's size, and usually by a larger cell in r²SCAN, which in narrow gaps has four. With VASP its structures were searched for in PBEsol and relaxed in r²SCAN, with rVV10 where that is named. The hybrids HSE06 and DD-RSH-CAM, in our DFT code, start mainly from those and from each other's, and r²SCAN's levels are set against HSE06's band edges, so the three aren't independent. Spin–orbit coupling is left out. Where an element has several sites, members may be on different ones. A value that isn't settled is left out, and the members' own records have further doubts. On 104 measured levels r²SCAN was 14% of the gap off on average, which passed our mark. It missed on 3d metals on a site and in Ge. On 105 measured levels HSE06 was 13% of the gap off on average, which passed our mark. It missed on 3d metals on a site, on interstitials and in Ge. On 98 measured levels DD-RSH-CAM was 16% of the gap off on average, which passed our mark. It missed on 3d metals on a site, on interstitials, in Ge, on single acceptors, on interstitial hydrogen and on 3d metals. The tests of the method as it's run here weren't blind: the calculation, and our rules for which values count, were refined after results on those cases had been seen, though nothing was fitted to them. In earlier blind tests against measurement, all three passed our mark on hydrogen and missed it on single donors, and r²SCAN passed it on 3d metals and missed it on single acceptors. A level in the gap is never negative, so the tally of signs says nothing here."], "members": [{"member": "Ge (Fd-3m)", "note": "None was found in each method."}, {"member": "GeTe (R3m)", "note": "None was found in each method."}, {"member": "GeSi3 (P-4m2)", "note": "None was found in each method."}, {"member": "GeSi (F-43m)", "note": "None was found in each method."}, {"member": "GeSe (Pnma)", "note": "None was found in each method."}, {"member": "Ge4Se3S (P-1)", "note": "None was found in each method."}, {"member": "Ge4SeS3 (P-1)", "note": "None was found in each method."}, {"member": "GeSe2 (I-42d)", "note": "It is (0/−2) in each method.", "r²SCAN+rVV10": 1.56, "HSE06": 1.71, "DD-RSH-CAM": 1.96}, {"member": "GeO2 (P4_2/mnm)", "note": "None was found in r²SCAN and HSE06. None is counted, though there may be one, in DD-RSH-CAM."}, {"member": "GeO2 (P3_121)", "note": "It is (0/−2) in each method.", "r²SCAN": 4.16, "HSE06": 4.18, "DD-RSH-CAM": 5.99}], "agreement": {"margin": 0.05, "all methods": {"on_each_member's_sign": {"agree": 2, "disagree": 0}, "on_each_pair's_order": {"agree": 1, "disagree": 0}}, "DD-RSH-CAM against HSE06": {"on_each_member's_sign": {"agree": 2, "disagree": 0}, "on_each_pair's_order": {"agree": 1, "disagree": 0}, "mean_difference": 1.03, "mean_absolute_difference_as_percent_of_the_mean_size": 35.0, "mean_absolute_difference_in_changes_between_members_as_percent_of_their_mean_size": 63.2}}}, {"quantity": "formation energy from the elements at 0 K, with the Fermi level in mid-gap, in eV", "methods_and_checks": ["The guest comes from its element at 0 K, and any atom that it replaces returns to its own, so no compound limits their chemical potentials. The Fermi level is in the middle of HSE06's gap, and each method has its own lowest charge there. The elements have r²SCAN's structures and magnetic orders in each method, but for weak moments and moves worth under 0.05 eV, and any change that r²SCAN found in a larger supercell is added in each. Unless it's noted otherwise, the r²SCAN and rev-vdW-DF2 values are VASP's, shifted by our DFT code's difference from it on single points in r²SCAN. The HSE06 value comes from the same code and supercells as its levels, with no dispersion forces. The rev-vdW-DF2 value comes from single points in VASP on r²SCAN's structures and spins, at each charge within 0.5 eV of the lowest in r²SCAN. HSE06's and rev-vdW-DF2's formation energies haven't been checked against measurements."], "members": [{"member": "Ge (Fd-3m)", "r²SCAN": 0.93, "HSE06": 0.99, "rev-vdW-DF2": 1.22}, {"member": "GeTe (R3m)", "r²SCAN+rVV10": -0.56, "HSE06": -0.46, "rev-vdW-DF2": -0.17}, {"member": "GeSi3 (P-4m2)", "r²SCAN": 1.3, "HSE06": 1.32, "rev-vdW-DF2": 1.51}, {"member": "GeSi (F-43m)", "r²SCAN": 1.28, "HSE06": 1.31, "rev-vdW-DF2": 1.51}, {"member": "GeSe (Pnma)", "r²SCAN+rVV10": -0.74, "HSE06": -0.58, "rev-vdW-DF2": -0.34}, {"member": "Ge4Se3S (P-1)", "r²SCAN+rVV10": -0.76, "HSE06": -0.6, "rev-vdW-DF2": -0.36}, {"member": "Ge4SeS3 (P-1)", "r²SCAN+rVV10": -0.72, "HSE06": -0.55, "rev-vdW-DF2": -0.31}, {"member": "GeSe2 (I-42d)", "r²SCAN+rVV10": 0.72, "HSE06": 0.92, "rev-vdW-DF2": 0.79}, {"member": "GeO2 (P4_2/mnm)", "note": "The shift of VASP's values is 0.28 eV downwards.", "r²SCAN": 4.07, "HSE06": 4.2, "rev-vdW-DF2": 4.42}, {"member": "GeO2 (P3_121)", "r²SCAN": 3.61, "HSE06": 4.01, "rev-vdW-DF2": 3.28}], "agreement": {"margin": 0.1, "all methods": {"on_each_member's_sign": {"agree": 10, "disagree": 0}, "on_each_pair's_order": {"agree": 39, "disagree": 0, "too_close_to_tell": 6}}, "rev-vdW-DF2 against HSE06": {"on_each_member's_sign": {"agree": 10, "disagree": 0}, "on_each_pair's_order": {"agree": 39, "disagree": 0, "too_close_to_tell": 6}, "mean_difference": 0.099, "mean_absolute_difference_as_percent_of_the_mean_size": 18.1, "mean_absolute_difference_in_changes_between_members_as_percent_of_their_mean_size": 13.5}, "r²SCAN against HSE06": {"on_each_member's_sign": {"agree": 5, "disagree": 0}, "on_each_pair's_order": {"agree": 9, "disagree": 0, "too_close_to_tell": 1}, "mean_difference": -0.128, "mean_absolute_difference_as_percent_of_the_mean_size": 5.4, "mean_absolute_difference_in_changes_between_members_as_percent_of_their_mean_size": 9.4}, "r²SCAN+rVV10 against HSE06": {"on_each_member's_sign": {"agree": 5, "disagree": 0}, "on_each_pair's_order": {"agree": 6, "disagree": 0, "too_close_to_tell": 4}, "mean_difference": -0.158, "mean_absolute_difference_as_percent_of_the_mean_size": 25.4, "mean_absolute_difference_in_changes_between_members_as_percent_of_their_mean_size": 6.6}}}]}